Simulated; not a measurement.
{"formula": "PbGaCl3", "space_group": "C2/m", "property": "Bader charges", "method": {"name": "r²SCAN+rVV10, with Bader's analysis of the density", "program": "our DFT code", "known_error": "In our tests on over 100 crystals, our DFT code's and VASP's mean charges of an element differed by 0.01 e in the median, and by about 0.3 e at most, in perchlorates, where our DFT code's match a calculation with all the electrons."}, "notes": ["A Bader charge is not an oxidation state: in a salt it's usually smaller, and in an alloy it also counts how the atoms share the space.", "Our own script averages the atoms' charges, and gives any maximum of the density on a bond between two like atoms of a non-metal or metalloid to those atoms.", "The values leave out spin–orbit coupling.", "The remaining notes are on the crystal's structure and ground state.", "Without spin–orbit coupling, the gap in r²SCAN+rVV10 of a halide of Tl or Pb is typically about 10% too narrow.", "With spin–orbit coupling a gap in r²SCAN+rVV10 is usually too narrow, so it needn't be nearer the real one than the gap without."], "values": {"mean_charges_e": {"Pb": 1.34, "Ga": 0.74, "Cl": -0.7}, "mean_basin_volumes_Å3": {"Pb": 23.4, "Ga": 26.2, "Cl": 30.4}}, "structure": {"cell": {"a": 16.855, "b": 4.346, "c": 9.234, "beta": 120.73}, "sites": [["Pb", "4i", 0.1565, 0, 0.0654], ["Ga", "4i", 0.3887, 0, 0.5582], ["Cl", "4i", 0.0368, 0, 0.2175], ["Cl", "4i", 0.2693, 0, 0.6772], ["Cl", "4i", 0.3478, 0, 0.1472]], "relaxed_in": "r²SCAN+rVV10", "starting_structure": "a calculated one from the Alexandria database"}, "ground_state": {"method": "r²SCAN+rVV10", "program": "our DFT code", "energy_above_hull_meV_per_atom": 106, "magnetic_order": "none"}, "notes_on_the_results": {"notes": ["The basins leave out 3% of the cell, where the density is under 0.001 electrons per bohr³."]}, "run_times": {"this_property": ["Our DFT code, r²SCAN+rVV10 single point with Bader charges (10 atoms, 135 k-points): 18 s on 16 vCPUs (Intel Xeon)."]}}